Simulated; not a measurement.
{"formula": "Y2Cu2O2SeS", "space_group": "P4mm", "property": "Bader charges", "method": {"name": "r²SCAN, with Bader's analysis of the density", "program": "our DFT code", "known_error": "In our tests on over 100 crystals, our DFT code's and VASP's mean charges of an element differed by 0.01 e in the median, and by about 0.3 e at most, in perchlorates, where our DFT code's match a calculation with all the electrons."}, "notes": ["A Bader charge is not an oxidation state: in a salt it's usually smaller, and in an alloy it also counts how the atoms share the space.", "Our own script averages the atoms' charges, and gives any maximum of the density on a bond between two like atoms of a non-metal or metalloid to those atoms.", "The remaining notes are on the crystal's structure and ground state.", "r²SCAN puts Cu's and Ag's filled d levels too high, so such a compound's gap is typically 0.6 to 1.1 eV too narrow, and can close."], "structure": {"cell": {"a": 3.842, "c": 8.544}, "sites": [["Y", "1a", 0, 0, 0], ["Y", "1b", 0.5, 0.5, 0.2635], ["Cu", "2c", 0.5, 0, 0.6544], ["O", "2c", 0.5, 0, 0.1316], ["Se", "1a", 0, 0, 0.46], ["S", "1b", 0.5, 0.5, 0.8146]], "relaxed_in": "r²SCAN", "starting_structure": "a calculated one from the Open Quantum Materials Database"}, "values": {"mean_charges_e": {"Y": 2.16, "Cu": 0.39, "O": -1.41, "Se": -1.11, "S": -1.16}, "mean_basin_volumes_Å3": {"Y": 13.3, "Cu": 12.8, "O": 12.5, "Se": 26.6, "S": 22.3}}, "ground_state": {"method": "r²SCAN", "program": "our DFT code", "energy_above_hull_meV_per_atom": 42, "magnetic_order": "none"}, "run_times": {"this_property": ["Our DFT code, r²SCAN single point with Bader charges (8 atoms, 294 k-points): 8 s on 4 vCPUs (AMD EPYC)."]}}